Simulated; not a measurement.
{"formula": "V4W3Ru2", "space_group": "P-3m1", "property": "orbital make-up of the electronic states", "method": {"name": "r²SCAN, with Löwdin's projections of the states", "program": "our DFT code", "known_error": "In our tests on 61 crystals, our DFT code and VASP agreed within 0.05 eV on a centre and 1 point on a share nine times in ten, but another choice of orbitals often changes a share by 10 to 60% of itself, and typically moves a centre by 0.1 eV, or by 0.3 for an early metal's d and 0.7 for a metal's p."}, "notes": ["Our DFT code projects the states on free atoms' orbitals, made orthogonal by Löwdin's method, and our own script averages over energy, so counts and shares are approximate.", "A shell's centre is the mean energy of the middle 80% of its filled states, over all its element's atoms, and its marks are the means around their 10% and 90% points. Its count includes its share of the bonds, so a formally empty shell has one too.", "Energies are from the Fermi level, and states are counted down to −12 eV, or −17 for V 3d and W 5d. A shell may have gaps between its marks, so its centre is a mean and needn't be a level. Weight in a distant band can pull a mark far out, and the centre too.", "Densities of states are of both spins, and are converged to about 5%, except beside narrow peaks and in dips. Those at the Fermi level are averaged over about 0.1 eV, so beside a steep edge they take in its tail.", "The rest of the states lies in shells that aren't named, such as most elements' outer s, or in no orbital, as between the atoms. Most metals' empty p shells aren't projected on, so their neighbours' counts and shares take in part of that weight.", "These states are calculated without spin–orbit coupling, which would split W 5d."], "structure": {"cell": {"a": 4.302, "c": 7.93}, "sites": [["V", "2c", 0, 0, 0.3307], ["V", "2d", "1/3", "2/3", 0.107], ["W", "1a", 0, 0, 0], ["W", "2d", "1/3", "2/3", 0.442], ["Ru", "2d", "1/3", "2/3", 0.782]], "relaxed_in": "r²SCAN", "starting_structure": "a calculated one from the Alexandria database"}, "values": {"filled_shells": {"V 3d": {"electrons_per_atom": 3.8, "centre_eV": -2.4, "lower_mark_eV": -4.6, "upper_mark_eV": -0.8}, "W 5d": {"electrons_per_atom": 5.1, "centre_eV": -2.9, "lower_mark_eV": -4.9, "upper_mark_eV": -1.1}, "Ru 4d": {"electrons_per_atom": 7.2, "centre_eV": -3.5, "lower_mark_eV": -5.0, "upper_mark_eV": -1.6}}, "states_at_the_fermi_level_per_eV_per_atom": 0.59, "mean_states_per_eV_per_atom_in_ranges_from_the_fermi_level": {"−1.5 to 0 eV": 0.7, "−0.3 to 0 eV": 0.43, "0 to 0.3 eV": 0.83, "0 to 1.5 eV": 1.29}, "shares_at_the_fermi_level_percent": {"V 3d": 54, "W 5d": 19, "Ru 4d": 16, "the rest": 11}, "states_at_the_fermi_level_per_eV_per_atom_of_its_element": {"V 3d": 0.72, "W 5d": 0.34, "Ru 4d": 0.43}}, "ground_state": {"method": "r²SCAN", "program": "our DFT code", "energy_above_hull_meV_per_atom": 59, "magnetic_order": "none"}, "notes_on_the_results": {"notes": ["Within 1.5 eV of the Fermi level the density of states, per eV and atom and averaged over about 0.1 eV, is highest (1.97) at +0.80 eV. It stays above half of that from +0.23 to +1.48 eV. Within 1.5 eV of the Fermi level it is lowest (0.39) at −0.15 eV."]}, "run_times": {"this_property": ["Our DFT code, r²SCAN single point with density of states (9 atoms, 500 k-points, 2,916-point k-mesh for the density of states): 19 s on 16 vCPUs (AMD EPYC)."]}}